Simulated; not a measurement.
{"formula": "CaGa2S4", "space_group": "Fddd", "property": "point defect", "of": {"defect": "Ga vacancy", "site": ["Ga", "32h", 0.0861, 0.3043, 0.2498]}, "method": {"name": "HSE06 supercell at one k-point, with the atoms held where r²SCAN left them after a search in PBEsol, and corrected for its size", "program": "VASP 6.6.1, with our DFT code for the band gap and the permittivities, and pydefect 0.10.1 for the correction", "known_error": "This sort of defect wasn't checked systematically, but donors' levels deeper than 0.1 eV were 0.3 eV from measured ones on average, and anion vacancies' 0.5 eV; it binds localised holes less deeply than our study in r²SCAN, by up to 2 eV in the widest gaps."}, "notes": ["At a charge of −1 or above, the vacancy's holes can bond the anions around it in many ways. So further starting structures brought those anions together, or moved one towards the empty site. The most promising new structures, if any, were also relaxed in r²SCAN, and count where it finds them clearly lower. A still lower one isn't ruled out.", "Only the nearest neighbours are listed, so longer bonds may be left out.", "The remaining notes are on the crystal's structure and ground state.", "The gap in r²SCAN is typically 20 to 30% too narrow, by our tests."], "caution": "Some of these results are doubtful; see the notes after them.", "structure": {"origin_choice": 2, "cell": {"a": 12.15, "b": 20.129, "c": 20.23}, "sites": [["Ca", "8a", 0.125, 0.125, 0.125], ["Ca", "8b", 0.125, 0.125, 0.625], ["Ca", "16g", 0.125, 0.125, 0.3728], ["Ga", "32h", 0.0861, 0.3043, 0.2498], ["Ga", "32h", 0.1243, 0.2617, 0.7507], ["S", "32h", 0.0008, 0.3439, 0.4986], ["S", "32h", 0.0015, 0.2502, 0.6653], ["S", "32h", 0.0014, 0.0002, 0.9147], ["S", "32h", 0.0158, 0.0814, 0.7512]], "relaxed_in": "r²SCAN", "starting_structure": "a calculated one from the Materials Project"}, "values": {"host_band_gap_eV": 3.95, "stable_charges": [3, 1, -1, -3], "transition_levels": [{"charges": "+3/+1", "above_valence_band_eV": 0.73, "below_conduction_band_eV": 3.22}, {"charges": "+1/-1", "above_valence_band_eV": 1.74, "below_conduction_band_eV": 2.21}, {"charges": "-1/-3", "above_valence_band_eV": 2.1, "below_conduction_band_eV": 1.85}]}, "ground_state": {"method": "r²SCAN", "program": "our DFT code", "energy_above_hull_meV_per_atom": 0, "magnetic_order": "none"}, "notes_on_the_results": {"notes": ["Charges from +3 to −3 were calculated, in a supercell of 56 atoms whose images lie 11.8 Å apart. There, at one mean-value k-point, away from Γ, VASP relaxed 54 defect structures with PBEsol, and then, with r²SCAN, the best at each charge that the defect held. A relaxation stops, often at its first step in the second functional, once it is predicted to gain under 4 meV more in the first or 8 meV in the second, and that gain is counted. One that runs out of steps may have up to 50 meV left. The size correction (after Kumagai and Oba) uses a static permittivity of 8.9 to 11.3 by axis. Of two sites it is on the one that is lowest at a charge of −3, by 0.16 eV in PBEsol. Its other charges were started only there, and on another site its levels may differ.", "VASP then ran HSE06 on eight of the defect's structures and on the perfect cell, with the atoms held. Those are the states that were stable in r²SCAN or might become so, and the hybrid hasn't tested any other charge. The valence-band top is the perfect cell's highest level, moved by r²SCAN's step from its k-point to the true top, and the gap of 4.0 eV is HSE06's by our DFT code.", "As the Fermi level rises through the gap, the defect's charge goes from +3 to +1, then −1, then −3. (+3/+1) lies 0.73 eV above the valence-band top and 3.22 eV below the conduction-band bottom. It takes more than one electron at once (negative U), and there the charge +2 lies 0.18 eV higher. (+1/−1) lies 1.74 eV above the valence-band top and 2.21 eV below the conduction-band bottom. It takes more than one electron at once (negative U), and there the charge 0 lies 0.37 eV higher. (−1/−3) lies 2.10 eV above the valence-band top and 1.85 eV below the conduction-band bottom. It takes more than one electron at once (negative U), and there the charge −2 lies 0.18 eV higher.", "Counting from the valence-band top, the study from r²SCAN's energies, in the same gap, has (+3/+1) at 0.64 eV; (+1/−1) at 1.65 eV; (−1/−2) unsettled at 1.76 eV; (−2/−3) at 2.23 eV. That study's energy at a charge of −2 isn't plain r²SCAN's, whose self-interaction tends to spread a carrier. The trapped hole's energy is taken from its orbital, as calculated in the same structure without that carrier.", "At a charge of −3, its 4 nearest S (at first 2.25 to 2.30 Å away) move by up to 0.3 Å outwards. At a charge of −1, one S atom nearby moves 1.2 Å towards the site, and then has 1 S at 2.10 Å and 1 Ga at 2.48 Å. At a charge of +1, one S atom nearby moves 2.2 Å, into the empty site, and then has 2 S at 2.07 Å. At a charge of +3, one S atom nearby moves 2.1 Å, into the empty site, and then has 2 S at 2.06 to 2.10 Å, and 5 atoms have between them formed 3 S–S bonds of 2.06 to 2.11 Å.", "With self-interaction taken out, the study in r²SCAN traps a hole 2.23 eV from the valence-band top, at a charge of −2. Methods can differ by half an eV or more on such a carrier, even on one structure.", "HSE06 often makes so wide a gap too narrow, by a few tenths of an eV or, in the widest, by over 2 eV, so levels may lie further from one edge or both than is given, and one just inside the true gap may be missed."]}, "run_times": {"this_property": ["Our DFT code, r²SCAN single point (56 atoms, 2×2×2 k-mesh): 32 s on 4 vCPUs (AMD EPYC).", "Our DFT code, HSE06 single point with band energies (56 atoms, 4 k-points, bands at 4 k-points): 9.2 min on 32 vCPUs (AMD EPYC).", "Our DFT code, r²SCAN single point with band energies (56 atoms, 3×3×3 k-mesh, bands at 4 k-points): 23 s on 16 vCPUs (AMD EPYC).", "Our DFT code, r²SCAN DFPT Γ-point phonons, permittivity and Born charges with their ground state (56 atoms, 2×2×2 k-mesh, further k-points of its own for the field's response): 4.0 min on 16 vCPUs (AMD EPYC).", "pydefect, finite-size charge corrections, 74 runs: 1 to 3 s each on 4 vCPUs, summing to 2.6 min.", "Its runs, timed or not, include those on the perfect crystal, and the semilocal search for the defect's structures."]}}